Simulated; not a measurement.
{"material": "amorphous Ti₆₅Zr₃₅", "family": "amorphous metals", "design": {"base": "Ti", "second": "Zr", "second_percent": 35, "third": null, "third_percent": 0, "fourth": null, "fourth_percent": 0}, "nominal_atomic_percent": {"Ti": 65.0, "Zr": 35.0}, "method": "One cell of this glass, which learned potentials quenched from the melt and DFT then relaxed. One cell's values scatter about the glass's. So fast a quench leaves more disorder than a real glass has, and the composition may really crystallise or unmix. VASP then calculated the cells in r²SCAN at one k-point, without spin. A cell counts as relaxed if no force is over 0.15 eV/Å. For the moduli, our DFT code relaxed the atoms of this cell further, to a tolerance of 0.01 eV/Å, in r²SCAN at one k-point, at VASP's volume and with spin treated as in VASP. No atom moved by more than 0.07 Å. Our DFT code then relaxed the atoms again under each of six strains, at ±1%. A cell gives no moduli if an atom then moves by over 0.15 Å. One k-point is coarse for a metal, so a finer mesh could move the moduli either way. The moduli are Voigt's averages, an upper bound. Neighbours are counted within the mean of their solid-angle shells, and their means are over the atoms. The mean bond length averages each kind of bond's median. The formation energy is from the elements' crystals and molecules, whose runs had their own cutoff and k-meshes, with no correction.", "check_against_measurements": {"summary": "Against measurements on amorphous metals, this method's mean error, and its root-mean-square error in a change, were: density 3% high and 9% (31 cases); Young's modulus 9% low and 17% (58 cases, and 2 with no value). Over amorphous materials of all sorts, they were 1% high and 2% for 50 bond lengths, and 1% high and 13% for 53 coordination numbers. No formation energy or thermal conductivity was compared. Magnetisations were compared almost only for alloys rich in Fe, Co and Ni. The spins start parallel, so a dilute alloy can keep a moment here and really be no ferromagnet, as Co₄₅Y₅₅ did, with 0.12 T. Moduli for which DFT relaxed the atoms under strain, as here, weren't compared with measurements. In those that were, a learned potential proposed how the atoms shift, which relaxes them less fully, and so gives stiffer values. So this record's method is probably further below measured moduli, on average, than that comparison shows.", "properties": {"density": {"bar": "missed, with an error in a change of 9%, against a bar of 5.5% and 80% for predicting no change", "least_change_taken_as_resolved": "10%"}, "Young's modulus": {"bar": "unchecked", "least_change_taken_as_resolved": "22%"}}}, "atoms_in_the_cell": {"Ti": 65, "Zr": 35}, "density_g_per_cm3": 5.384, "youngs_modulus_gpa": 73.185, "mean_coordination": 11.76, "mean_bond_length_angstrom": 2.987, "formation_energy_ev_per_atom": 0.132, "bulk_modulus_gpa": 98.437, "shear_modulus_gpa": 26.592, "failures": [], "structure_from_the_learned_potential": {"cubic_cell_side_angstrom": 12.473, "positions_angstrom": {"Ti": [[6.337, 0.814, 5.629], [5.403, 1.467, 7.979], [8.252, 8.23, 1.119], [11.484, 11.302, 2.513], [10.409, 8.519, 11.578], [11.514, 10.705, 10.285], [1.946, 1.436, 7.919], [3.362, 2.747, 3.135], [11.594, 1.032, 4.199], [11.722, 6.28, 10.411], [3.038, 6.691, 6.507], [12.257, 3.722, 9.203], [4.691, 12.226, 12.391], [2.075, 12.002, 11.092], [7.996, 5.421, 5.303], [5.246, 6.064, 4.484], [6.424, 5.058, 9.487], [8.87, 10.749, 2.809], [7.427, 0.754, 3.111], [7.73, 6.782, 7.605], [12.044, 1.006, 9.854], [0.514, 11.8, 5.944], [6.534, 11.783, 10.237], [9.941, 11.129, 0.317], [2.96, 7.168, 3.44], [4.331, 2.07, 11.07], [8.911, 10.198, 9.331], [7.545, 0.602, 0.299], [12.039, 3.873, 4.698], [1.093, 11.24, 8.589], [3.886, 12.322, 9.3], [7.99, 0.252, 8.026], [9.761, 2.461, 11.881], [2.661, 4.729, 4.605], [9.902, 7.583, 8.881], [9.805, 2.201, 8.866], [4.54, 5.386, 1.96], [3.911, 2.727, 6.069], [9.285, 0.127, 10.511], [1.445, 9.13, 6.171], [1.811, 2.37, 10.665], [9.837, 1.025, 1.943], [7.982, 7.15, 10.801], [5.433, 8.071, 2.747], [2.634, 1.215, 0.79], [10.182, 7.393, 6.182], [6.421, 8.886, 9.118], [10.806, 3.578, 2.112], [11.67, 1.969, 6.81], [5.825, 11.099, 7.528], [8.188, 3.001, 1.823], [2.624, 3.979, 0.62], [1.772, 5.466, 10.477], [1.407, 3.936, 6.979], [2.969, 7.014, 0.274], [3.401, 9.576, 8.067], [5.357, 5.293, 6.905], [11.633, 9.35, 7.838], [10.804, 11.946, 7.952], [0.728, 2.397, 2.431], [10.713, 8.78, 2.029], [1.554, 1.776, 5.167], [7.764, 9.791, 11.572], [4.451, 4.98, 11.502], [3.58, 9.743, 4.383]], "Zr": [[0.244, 7.19, 0.356], [9.308, 4.76, 9.955], [0.793, 5.32, 2.455], [4.179, 6.987, 9.305], [7.431, 5.713, 2.464], [4.148, 9.813, 10.867], [9.955, 5.819, 0.412], [9.284, 12.305, 5.367], [7.156, 2.199, 10.32], [0.532, 6.568, 7.959], [6.122, 3.35, 4.227], [6.404, 10.697, 4.527], [6.325, 10.523, 1.395], [5.342, 2.558, 1.171], [0.91, 8.941, 3.054], [8.473, 9.675, 6.735], [11.068, 9.795, 4.892], [12.334, 3.858, 12.135], [9.23, 2.796, 4.682], [10.362, 6.111, 3.515], [1.671, 11.956, 3.185], [7.207, 4.604, 12.201], [5.667, 7.625, 12.314], [3.506, 12.064, 6.184], [7.507, 3.287, 7.208], [8.1, 8.149, 4.163], [0.45, 6.728, 5.096], [4.587, 0.136, 3.122], [10.44, 4.834, 7.102], [5.403, 8.333, 6.264], [3.715, 3.896, 8.811], [3.363, 9.895, 1.421], [1.252, 8.578, 10.122], [12.202, 0.736, 0.271], [0.541, 10.265, 0.305]]}}, "structure_relaxed_by_dft": {"cubic_cell_side_angstrom": 12.481, "positions_angstrom": {"Ti": [[6.595, 0.774, 5.663], [5.521, 1.605, 7.957], [8.225, 8.173, 1.146], [11.534, 11.366, 2.508], [10.241, 8.352, 11.577], [11.559, 10.529, 10.382], [2.025, 1.429, 8.0], [3.177, 2.517, 3.112], [11.543, 1.006, 4.302], [11.705, 6.533, 10.183], [3.035, 6.645, 6.473], [12.189, 3.731, 9.242], [4.738, 12.173, 12.248], [2.097, 11.943, 11.031], [8.111, 5.374, 5.167], [5.327, 5.983, 4.526], [6.351, 4.958, 9.528], [8.885, 10.641, 2.72], [7.674, 0.653, 3.228], [7.648, 6.63, 7.563], [11.769, 0.895, 9.822], [0.547, 11.586, 5.903], [6.622, 11.875, 10.144], [9.953, 11.256, 0.263], [3.029, 7.209, 3.515], [4.287, 2.097, 11.108], [8.963, 10.565, 9.311], [7.536, 0.653, 0.392], [12.064, 3.862, 4.719], [1.017, 11.363, 8.62], [4.033, 12.393, 9.27], [8.196, 0.493, 7.954], [9.632, 2.614, 11.947], [2.7, 4.696, 4.525], [9.558, 7.958, 8.933], [9.651, 2.522, 8.991], [4.435, 5.368, 1.997], [3.844, 2.729, 6.119], [9.172, 0.3, 10.666], [1.522, 9.009, 6.066], [1.664, 2.26, 10.708], [9.976, 1.129, 1.85], [7.755, 7.157, 10.833], [5.547, 8.097, 2.797], [2.691, 1.033, 0.822], [10.204, 7.303, 6.313], [6.552, 8.881, 8.99], [10.816, 3.689, 2.233], [11.582, 1.938, 6.97], [5.94, 11.196, 7.497], [8.165, 2.98, 1.965], [2.585, 3.812, 0.569], [1.724, 5.486, 10.548], [1.38, 3.872, 6.987], [2.89, 6.942, 0.349], [3.377, 9.809, 8.002], [5.196, 5.279, 7.001], [11.778, 9.295, 7.833], [10.9, 11.85, 7.781], [0.646, 2.327, 2.48], [10.845, 8.914, 1.79], [1.463, 1.645, 5.321], [7.817, 9.838, 11.569], [4.459, 5.001, 11.61], [3.645, 9.822, 4.354]], "Zr": [[0.214, 7.219, 0.212], [9.324, 5.074, 9.98], [0.848, 5.316, 2.368], [4.216, 7.061, 9.262], [7.379, 5.681, 2.478], [4.242, 9.875, 10.712], [9.937, 5.838, 0.504], [9.313, 11.988, 5.346], [7.07, 2.242, 10.455], [0.568, 6.459, 7.94], [6.048, 3.212, 4.207], [6.479, 10.692, 4.488], [6.319, 10.574, 1.39], [5.282, 2.563, 1.237], [0.965, 8.893, 3.011], [8.411, 9.493, 6.811], [11.114, 9.577, 4.854], [12.259, 3.894, 12.15], [9.239, 2.667, 4.851], [10.458, 6.315, 3.497], [1.743, 11.9, 3.247], [7.21, 4.618, 12.282], [5.559, 7.712, 12.404], [3.571, 12.148, 6.112], [7.448, 3.54, 7.15], [8.17, 8.116, 4.191], [0.43, 6.69, 5.078], [4.705, 0.162, 3.1], [10.43, 4.803, 7.158], [5.38, 8.35, 6.248], [3.614, 3.889, 8.898], [3.464, 9.861, 1.402], [1.408, 8.563, 10.014], [12.257, 0.775, 0.159], [0.671, 10.278, 0.309]]}}, "run_times": ["tight r²SCAN relaxation in our DFT code, 3 runs (100 atoms): 76 to 385 s each on 16 vCPUs (AMD EPYC, Intel Xeon).", "r²SCAN relaxations in our DFT code at a strain of each sign, 14 runs (100 atoms): 62 to 268 s each on 16 vCPUs (AMD EPYC, Intel Xeon)."]}